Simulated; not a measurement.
{"formula": "CsHSO4", "space_group": "P2_1/m", "property": "phonon spectrum", "method": {"name": "harmonic phonons by finite displacements in r²SCAN", "program": "Our DFT code for the forces and phonopy 4.13 for the interpolation, with our own scripts for the force constants and sums", "known_error": "In our tests of r²SCAN, 11 of 136 crystals with a measured structure had an imaginary mode, and in 7 crystals whose lowest mode was at 20i to 73i cm⁻¹, VASP's lay within 9 cm⁻¹ of it."}, "notes": ["The force constants are from frozen waves at 8 distinct wavevectors, on a superlattice that is at least 11 Å across.", "The LO–TO splitting is from Born charges and ε∞ found by perturbation theory in our DFT code with r²SCAN.", "The optical frequencies at Γ are without the shift of the longitudinal modes.", "The zone's boundary is listed only where a wave doubles the cell.", "The dispersion's lines are in the reciprocal axes of the conventional cell, and run from Γ up to the wave that doubles the primitive cell. A point with * is interpolated, which is least sure for the lowest branches, and can make a real mode imaginary. At ζ = 0 the longitudinal modes have their shift for that direction.", "A negative frequency is an imaginary one.", "Wavevectors q are in the reciprocal axes of the conventional cell.", "The remaining notes are on the crystal's structure and ground state.", "A real form can lie above another if it is made at high pressure or temperature. DFT can also misrank two forms, as r²SCAN puts rutile above anatase, and hcp Co above bcc.", "The gap in r²SCAN is typically 20 to 30% too narrow, by our tests."], "caution": "Some of these results are doubtful; see the notes after them.", "values": {"has_imaginary_modes": true, "most_imaginary_frequency_cm-1": -879, "most_imaginary_at": "Γ", "highest_frequency_cm-1": 1582, "optical_frequencies_at_gamma_cm-1": [-879, 44, 54, 57, 60, 64, 69, 70, 72, 83, 109, 111, 120, 123, 281, 354, 391, 435, 437, 492, 561, 573, 589, 618, 689, 713, 790, 942, 977, 1040, 1140, 1169, 1177, 1191, 1257, 1268, 1354, 1493, 1544], "highest_longitudinal_frequency_at_gamma_cm-1": 1582, "frequencies_at_zone_boundary_cm-1": {"q = (0, 0, 1/2)": [-878, 33, 34, 36, 41, 54, 58, 60, 63, 67, 68, 82, 83, 109, 110, 116, 134, 280, 355, 406, 435, 437, 557, 559, 580, 589, 619, 688, 714, 925, 977, 1039, 1084, 1140, 1178, 1178, 1204, 1261, 1277, 1440, 1493, 1544], "q = (1/2, 0, 1/2)": [-875, -6, 34, 35, 48, 53, 59, 67, 72, 76, 81, 82, 93, 107, 113, 114, 120, 280, 352, 409, 436, 436, 533, 559, 577, 584, 620, 688, 718, 855, 953, 975, 1036, 1140, 1164, 1184, 1189, 1271, 1311, 1417, 1493, 1549], "q = (1/2, 0, 0)": [-875, 25, 43, 49, 52, 58, 61, 64, 70, 70, 75, 92, 97, 110, 110, 119, 125, 281, 352, 390, 435, 437, 474, 560, 573, 589, 618, 689, 715, 757, 944, 976, 1037, 1140, 1165, 1184, 1188, 1283, 1293, 1409, 1493, 1554], "q = (1/2, 1/2, 1/2)": [-358, -358, 42, 42, 50, 50, 57, 57, 66, 66, 79, 79, 93, 93, 111, 111, 128, 128, 309, 309, 421, 421, 508, 508, 585, 585, 652, 652, 706, 706, 953, 953, 1108, 1108, 1167, 1167, 1275, 1275, 1290, 1290, 1522, 1522], "q = (1/2, 1/2, 0)": [-341, -341, 47, 47, 52, 52, 62, 62, 72, 72, 83, 83, 89, 89, 118, 118, 126, 126, 308, 308, 421, 421, 510, 510, 584, 584, 646, 646, 703, 703, 953, 953, 1098, 1098, 1167, 1167, 1278, 1278, 1288, 1288, 1522, 1522], "q = (0, 1/2, 1/2)": [-314, -314, 42, 42, 49, 49, 57, 57, 62, 62, 84, 84, 108, 108, 125, 125, 138, 138, 307, 307, 422, 422, 506, 506, 588, 588, 661, 661, 709, 709, 953, 953, 1124, 1124, 1174, 1174, 1260, 1260, 1273, 1273, 1521, 1521], "q = (0, 1/2, 0)": [-196, -196, 36, 36, 50, 50, 62, 62, 73, 73, 83, 83, 111, 111, 123, 123, 188, 188, 307, 307, 423, 423, 513, 513, 586, 586, 658, 658, 703, 703, 953, 953, 1103, 1103, 1171, 1171, 1251, 1251, 1278, 1278, 1521, 1521]}, "dispersion_cm-1": {"(ζ, 0, 0)": {"ζ = 0": [-879, 0, 0, 0, 44, 54, 57, 60, 64, 70, 73, 78, 95, 111, 120, 123, 126, 281, 354, 392, 435, 437, 493, 561, 573, 589, 618, 689, 713, 803, 948, 977, 1040, 1140, 1169, 1177, 1192, 1268, 1289, 1413, 1493, 1554], "ζ = 1/4*": [-877, 19, 24, 44, 50, 51, 58, 63, 68, 68, 74, 75, 100, 110, 117, 120, 128, 281, 353, 391, 434, 437, 484, 560, 573, 589, 618, 689, 713, 780, 946, 977, 1038, 1140, 1167, 1181, 1190, 1276, 1291, 1412, 1493, 1554], "ζ = 1/2": [-875, 25, 43, 49, 52, 58, 61, 64, 70, 70, 75, 92, 97, 110, 110, 119, 125, 281, 352, 390, 435, 437, 474, 560, 573, 589, 618, 689, 715, 757, 944, 976, 1037, 1140, 1165, 1184, 1188, 1283, 1293, 1409, 1493, 1554]}, "(0, ζ, 0)": {"ζ = 0": [-508, 0, 0, 0, 44, 54, 57, 60, 69, 70, 72, 83, 104, 109, 120, 123, 161, 281, 354, 391, 435, 449, 492, 561, 573, 589, 623, 689, 713, 790, 942, 977, 1040, 1148, 1169, 1177, 1191, 1257, 1268, 1354, 1496, 1544], "ζ = 1/4*": [-443, 15, 22, 39, 42, 49, 54, 65, 65, 68, 79, 86, 107, 110, 119, 124, 159, 286, 336, 372, 426, 453, 476, 542, 583, 587, 631, 691, 710, 734, 941, 969, 1066, 1136, 1156, 1185, 1214, 1257, 1268, 1326, 1503, 1538], "ζ = 1/2": [-196, -196, 36, 36, 50, 50, 62, 62, 73, 73, 83, 83, 111, 111, 123, 123, 188, 188, 307, 307, 423, 423, 513, 513, 586, 586, 658, 658, 703, 703, 953, 953, 1103, 1103, 1171, 1171, 1251, 1251, 1278, 1278, 1521, 1521]}, "(0, 0, ζ)": {"ζ = 0": [-879, 0, 0, 0, 44, 54, 57, 60, 64, 70, 70, 73, 103, 109, 111, 120, 123, 281, 354, 411, 435, 437, 559, 561, 579, 589, 618, 689, 713, 925, 977, 1040, 1101, 1140, 1169, 1177, 1205, 1268, 1269, 1438, 1493, 1544], "ζ = 1/4*": [-878, 20, 22, 33, 42, 49, 54, 59, 67, 67, 71, 76, 95, 110, 110, 118, 129, 280, 354, 409, 435, 437, 558, 560, 579, 589, 619, 689, 713, 925, 977, 1040, 1092, 1140, 1174, 1178, 1205, 1263, 1275, 1439, 1493, 1544], "ζ = 1/2": [-878, 33, 34, 36, 41, 54, 58, 60, 63, 67, 68, 82, 83, 109, 110, 116, 134, 280, 355, 406, 435, 437, 557, 559, 580, 589, 619, 688, 714, 925, 977, 1039, 1084, 1140, 1178, 1178, 1204, 1261, 1277, 1440, 1493, 1544]}}, "density_of_states": {"bin_width_cm-1": 100, "percent_of_modes": [27, 10, 2, 4, 7, 8, 5, 4, 1, 5, 2, 8, 7, 2, 1, 4], "percent_imaginary": 3.5}, "mean_frequency_cm-1": null, "zero_point_energy_meV_per_atom": null, "vibrational_entropy_J_per_K_mol_atoms": null, "isochoric_heat_capacity_J_per_K_mol_atoms": null}, "structure": {"cell": {"a": 5.513, "b": 5.812, "c": 7.211, "beta": 101.35}, "sites": [["Cs", "2e", 0.4881, 0.25, 0.286], ["H", "2a", 0, 0, 0], ["S", "2e", 0.0462, 0.25, 0.7615], ["O", "2e", 0.183, 0.25, 0.61], ["O", "2e", 0.7781, 0.25, 0.7048], ["O", "4f", 0.1269, 0.0406, 0.8862]], "relaxed_in": "r²SCAN", "starting_structure": "a calculated one from the Materials Project"}, "ground_state": {"method": "r²SCAN", "program": "our DFT code", "energy_above_hull_meV_per_atom": 11, "magnetic_order": "none"}, "notes_on_the_results": {"notes": ["There are imaginary modes at 8 of the 8 wavevectors that were calculated. The lowest calculated mode is 879i cm⁻¹ at Γ. It has 70% of its kinetic energy on H, 18% on S and 12% on O. H moves furthest. So the crystal would distort at 0 K, unless zero-point motion prevents it. Heat can make such a structure stable, which harmonic phonons can't show.", "The sums over the modes don't count as values, since they need every mode to be real. With every imaginary mode, which is 3.5% of all, taken as a real one of the same size, the sums over the zone give a mean frequency of 556 cm⁻¹, a zero-point energy of 103.5 meV per atom, and at 298 K an entropy of 23.2 and a heat capacity of 15.1 J/(K·mol of atoms). The lowest gap in the spectrum runs from 411 to 421 cm⁻¹.", "The remaining notes are on the crystal's structure and ground state.", "The crystal lies 11 meV per atom above another structure of this formula, one from the Materials Project in space group P2_1/c."]}, "run_times": {"this_property": ["Our DFT code, r²SCAN single point, 29 runs (14 atoms, 48 k-points): 15 to 22 s each on 4 vCPUs (Intel Xeon), summing to 9.9 min.", "Our DFT code, r²SCAN single point, 86 runs (28 atoms, 24 k-points): 5 to 21 s each on 16 vCPUs, summing to 16 min.", "Our DFT code, r²SCAN DFPT permittivity and Born charges with their ground state (14 atoms, 40 k-points, further k-points of its own for the field's response): 14 s on 16 vCPUs (Intel Xeon).", "phonopy, phonon spectrum and thermal properties from given force constants (14 atoms): 4 s on 4 vCPUs (AMD EPYC).", "phonopy, phonon density of states from given force constants (14 atoms): 4 s on 4 vCPUs (AMD EPYC).", "phonopy, phonon dispersion from given force constants (14 atoms): 2 s on 4 vCPUs (AMD EPYC).", "Together these used 5.0 vCPU-hours."]}}